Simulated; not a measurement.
{"formula": "SmCoGe", "space_group": "Pnma", "property": "magnetic ordering temperature, exchange couplings and magnons", "method": {"name": "r²SCAN linear response, with a classical Monte Carlo", "program": "Our DFT code and UppASD 6.0.2"}, "notes": ["The spins are turned slightly, with all the electrons free to relax, and the energy is mapped on E = −Σ J e·e over pairs of unit vectors, so a positive J favours parallel spins.", "The Curie–Weiss temperature is much rougher than an ordering temperature, and can have the wrong sign where couplings compete.", "A coupling's neighbours are the number of such pairs that an atom of its first site has, on average.", "The remaining notes are on the crystal's structure and ground state.", "A real form can lie above another if it is made at high pressure or temperature. DFT can also misrank two forms, as r²SCAN puts rutile above anatase, and hcp Co above bcc.", "Sm is calculated as trivalent, with its 4f electrons held in the core, so their moment and levels are left out. Its PAW file is pslibrary's, regenerated with an added f projector that was set by agreement with VASP.", "r²SCAN puts the magnetic metals Cr, Fe and Co too low in energy beside many of their compounds, so one that has been made can seem unstable, most of all where that element is among its competing phases.", "A non-collinear magnetic order, of which none was calculated, may be lower.", "r²SCAN can give a metal moments that are too large, or that the real one lacks, and can choose the wrong order."], "caution": "Some of these results are doubtful; see the notes after them.", "values": {"neel_temperature_without_4f_moments_K": 293, "mean_field_temperature_without_4f_moments_K": 404, "curie_weiss_temperature_without_4f_moments_K": -246, "model_keeps_the_order": true, "magnon_bandwidth_meV": 273, "fastest_magnon_speed_km_per_s": 74, "mean_spins_with_what_they_induce_μB": {"Co": 1.28}, "chief_couplings": [{"pair": "Co–Co", "distance_Å": 3.25, "neighbours": 2, "spins": "parallel", "J_meV": 21.6}, {"pair": "Co–Co", "distance_Å": 4.37, "neighbours": 4, "spins": "opposed", "J_meV": -13.4}, {"pair": "Co–Co", "distance_Å": 4.4, "neighbours": 2, "spins": "parallel", "J_meV": -11.3}, {"pair": "Co–Co", "distance_Å": 4.4, "neighbours": 2, "spins": "opposed", "J_meV": -4.2}, {"pair": "Co–Co", "distance_Å": 5.77, "neighbours": 2, "spins": "opposed", "J_meV": -3.2}, {"pair": "Co–Co", "distance_Å": 6.22, "neighbours": 4, "spins": "opposed", "J_meV": -1.4}, {"pair": "Co–Co", "distance_Å": 7.12, "neighbours": 4, "spins": "opposed", "J_meV": -1.6}]}, "structure": {"cell": {"a": 7.238, "b": 4.389, "c": 6.997}, "sites": [["Sm", "4c", 0.026, 0.25, 0.1948], ["Co", "4c", 0.3491, 0.25, 0.929], ["Ge", "4c", 0.1955, 0.25, 0.6053]], "relaxed_in": "r²SCAN", "starting_structure": "a calculated one from the Materials Project"}, "ground_state": {"method": "r²SCAN", "program": "our DFT code", "energy_above_hull_meV_per_atom": 59, "magnetic_order_without_4f_moments": "antiferromagnetic"}, "notes_on_the_results": {"notes": ["In this calculation it is a metal. The 4f spins of Sm are left out, since those electrons are held in the core. So these results are for the other spins alone. In the real crystal the 4f spins couple to those, which can change the order, its temperature and its magnons, most where the other spins' own couplings are weak.", "All of one atom's couplings add up to: Co +104 meV. In such a sum each counts as positive where it favours this order. The model fades them out between 12 and 24 Å, and each sum is of the faded ones, though the chief couplings are given whole. In the model, parallel spins lie 84 meV per spin above this order, with the structure held.", "In the model this order is stable against every small turn, so no spiral, canting or other order lies lower.", "The magnons are from linear spin-wave theory without anisotropy. The long waves' speed in the slowest direction couldn't be settled. The higher magnons would be broadened by the electrons' spin flips.", "The response is on a k-mesh of 432 points, with a smearing of 0.1 eV.", "A metal's distant couplings converge slowly. In our test on 142 metals of up to 16 atoms, by the force theorem, a k-mesh 1.5 times as fine, with the couplings faded out by 36 Å, changed the mean-field temperature by a median 1%. It changed those stiffnesses and magnon speeds that we would give as values by a median 3%, and one in ten by over 14%, and it reversed the order's stability against small turns in 9 of the metals.", "The remaining notes are on the crystal's structure and ground state.", "Another structure of this formula, one built by analogy with a form of CeCoGe, in space group P4/nmm, lies 47 meV per atom below the crystal."]}, "run_times": {"this_property": ["Our DFT code, r²SCAN single point (12 atoms, 72 k-points, spin-polarised, light settings): 37 s on 4 vCPUs (AMD EPYC).", "Our DFT code, r²SCAN single point with exchange couplings (12 atoms, 432 k-points, spin-polarised): 6.9 min on 16 vCPUs (Intel Xeon).", "UppASD, classical Heisenberg Monte Carlo temperature scan with the model's ground state and spin waves (4 spins and 2,092 couplings per cell, supercells of some thousands of spins): 7.8 min on 2 vCPUs (AMD EPYC).", "Together these used 2.1 vCPU-hours."]}}